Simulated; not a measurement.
{"formula": "Y3CuZn", "space_group": "Cmcm", "property": "plasma frequency and Fermi velocity", "method": {"name": "r²SCAN", "program": "The DFT code and BoltzTraP2 26.3.1", "known_error": "In our tests on 28 metals, its plasma frequencies missed the measured ones by 13% in the median and were mostly too high, most of all in the magnets Fe and FeSn, at 1.7 and 2.6 times the measured."}, "notes": ["The sums over the Fermi surface are at 300 K, without spin–orbit coupling. The plasma frequency is Drude's, unscreened. All electrons are taken to have one mean free path λ, which isn't calculated. Correlations that make electrons heavier are left out.", "These are the figures of the magnetic order that is given, and can change much with that order."], "caution": "Some of these results are doubtful; see the notes after them.", "structure": {"cell": {"a": 4.996, "b": 19.289, "c": 5.003}, "sites": [["Y", "4c", 0, 0.0688, 0.25], ["Y", "4c", 0, 0.2481, 0.25], ["Y", "4c", 0, 0.4278, 0.25], ["Cu", "4c", 0, 0.6609, 0.25], ["Zn", "4c", 0, 0.8416, 0.25]], "relaxed_in": "r²SCAN", "starting_structure": "a calculated one from the Alexandria database"}, "values": {"plasma_frequency_eV": 2.36, "rms_fermi_velocity_1e5_m_per_s": 2.74, "resistivity_times_mean_free_path_1e-16_ohm_m2": 26.5, "lowest_plasma_frequency_eV": 1.46, "highest_plasma_frequency_eV": 2.83, "resistivity_times_mean_free_path_along_best_axis_1e-16_ohm_m2": 18.5, "resistivity_times_mean_free_path_along_worst_axis_1e-16_ohm_m2": 57.5}, "ground_state": {"method": "r²SCAN", "program": "dft", "energy_above_hull_meV_per_atom": 38, "magnetic_order": "antiferromagnetic"}, "notes_on_the_results": {"notes": ["The plasma frequency is 2.83 eV along c, 2.55 along a and 1.46 along b, with a root mean square of 2.36. On their own k-mesh, these sums have 0.68 states per eV and atom at the Fermi level.", "The resistivity times λ is 18.5 × 10⁻¹⁶ Ω m² along c, 24.0 along a and 57.5 along b, with a harmonic mean of 26.5.", "A check of the slopes at some points suggests that the interpolation makes the plasma frequency about 4% too low.", "The remaining notes are on the crystal's structure and ground state.", "Only some starts reach its moments, and DFT often gives such a metal moments that the real one lacks, so this one's may not be real."]}, "run_times": {"this_property": ["r²SCAN single point with band energies, 66 runs (20 atoms, 192 k-points, spin-polarised): from 59 s (bands at 48 k-points) to 3.0 min (bands at 393 k-points) on 16 vCPUs, summing to 2.3 h.", "BoltzTraP2, band interpolation and Boltzmann transport, 5 runs (20 atoms, 28 bands): from 4 s (48 irreducible k-points) to 42 s (2,356 irreducible k-points) on 4 vCPUs (AMD EPYC), summing to 65 s.", "BoltzTraP2, band interpolation and Boltzmann transport, 2 runs (20 atoms, 28 bands): 3.1 min (6,575 irreducible k-points) and 15 min (13,787 irreducible k-points) on 32 vCPUs.", "Together these used 46 vCPU-hours."]}}